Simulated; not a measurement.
{"material": "amorphous Si₂Ta₂O₉ on monolayer MoTe₂", "family": "amorphous insulators on monolayer channels", "design": {"channel": "MoTe2", "host": "Si", "guest": "Ta", "share": 0.5, "nitrogen": 0}, "what": "one cell of amorphous Si₂Ta₂O₉", "formula": "Ta16O72Si16", "method": "Quenched from the melt with the learned potential PET-MAD, which also gave the vibrations, and relaxed with its cell in r²SCAN (our DFT code). The gap with vibrations is from one snapshot, so its difference from the gap at rest is noisy. A gap is at Γ. It passes over one filled level for every 20 anions, and up to as many empty ones that are spread over fewer than ten atoms. The optical permittivity is from r²SCAN in VASP.", "check_against_measurements": {"summary": "This method failed its check, against 20 barriers for holes by photoemission on MoS₂ and WS₂ of one or more layers. A change of insulator was 1.31 eV off (root mean square), where 0.5 was allowed and predicting no change gives 1.28. The values were 1.0 eV off, and the worst, one each of TiO₂ and ZnO, 2.5 eV. Three changes of channel on silica were 0.95 eV off, against 0.57. Six conduction edges by internal photoemission were from 0.4 eV too low to 1.4 eV too high. These figures are from before hydrogen was tethered to the anions in the melt. The channel's gap, which the barrier for electrons subtracts, is unchecked, as are the density, the permittivity and the bonds.", "properties": {}}, "caveats": ["By our own rule, a cell is partly crystallised if its cations' strongest Bragg peak is over half a perfect crystal's. Glassy ones have 0.15 to 0.4 of it, and some lie between.", "The hybrid's gaps of these glasses can miss those of real films by about 2 eV either way. Silica's is 9.9 eV against a measured 8.9 (Afanas'ev and Stesmans, 2000)."], "quench_ps": 13.8, "partly_crystallised": false, "density_g_cm3": 4.736, "optical_permittivity_zz": 3.028, "gap_ev": {"r2scan": 4.08, "hse06": 5.198, "dielectric_dependent_pbe0": 6.752, "dielectric_dependent_pbe0_with_vibrations": 6.386}, "cations": {"Si": {"anions_around": 4.062, "median_bond_angstrom": 1.62}, "Ta": {"anions_around": 5.438, "median_bond_angstrom": 1.939}}, "largest_force_left_ev_angstrom": 0.018, "structure_from_learned_potential": {"lattice_angstrom": [[11.59, 0.0, 0.0], [0.0, 11.59, 0.0], [0.0, 0.0, 11.59]], "sites_fractional": [["O", 0.3712, 0.0682, 0.3828], ["Si", 0.4243, 0.4057, 0.1785], ["Ta", 0.4829, 0.063, 0.2534], ["O", 0.9763, 0.4734, 0.2153], ["Si", 0.4645, 0.6699, 0.8707], ["O", 0.2402, 0.6388, 0.9948], ["O", 0.8052, 0.17, 0.7984], ["Si", 0.5088, 0.4167, 0.9136], ["O", 0.1145, 0.4089, 0.6147], ["O", 0.6447, 0.4151, 0.8782], ["Ta", 0.0653, 0.2931, 0.5041], ["O", 0.3254, 0.183, 0.676], ["O", 0.6378, 0.7285, 0.179], ["O", 0.2957, 0.353, 0.1874], ["O", 0.1673, 0.0141, 0.5585], ["Ta", 0.7408, 0.1733, 0.1206], ["O", 0.1845, 0.1628, 0.9516], ["O", 0.353, 0.0867, 0.1407], ["Ta", 0.7259, 0.4191, 0.5654], ["O", 0.9029, 0.4024, 0.4799], ["O", 0.1019, 0.3945, 0.3687], ["Si", 0.8303, 0.0578, 0.8848], ["O", 0.1844, 0.5073, 0.8129], ["O", 0.7222, 0.9423, 0.1875], ["O", 0.2117, 0.2246, 0.4901], ["O", 0.9069, 0.1426, 0.1369], ["O", 0.1922, 0.5567, 0.2268], ["O", 0.4418, 0.5325, 0.8695], ["O", 0.953, 0.2969, 0.9304], ["O", 0.8295, 0.7183, 0.8763], ["Ta", 0.7044, 0.8115, 0.8306], ["Ta", 0.0335, 0.1844, 0.011], ["Ta", 0.4128, 0.9125, 0.7669], ["O", 0.6579, 0.4145, 0.4166], ["O", 0.1781, 0.8061, 0.4935], ["O", 0.7407, 0.0742, 0.9877], ["O", 0.762, 0.8574, 0.4032], ["Ta", 0.7992, 0.9103, 0.5569], ["O", 0.595, 0.6865, 0.8309], ["Si", 0.815, 0.8843, 0.2776], ["O", 0.5955, 0.1048, 0.3697], ["O", 0.0862, 0.2453, 0.1682], ["O", 0.4386, 0.7282, 0.9969], ["O", 0.7472, 0.805, 0.6638], ["O", 0.903, 0.9896, 0.2936], ["Ta", 0.4384, 0.3045, 0.6771], ["Si", 0.311, 0.7426, 0.055], ["O", 0.0294, 0.6261, 0.9351], ["O", 0.9641, 0.0635, 0.9249], ["Ta", 0.2571, 0.0316, 0.0281], ["Si", 0.6249, 0.859, 0.1253], ["O", 0.1312, 0.4416, 0.0273], ["Ta", 0.7658, 0.6288, 0.1982], ["Ta", 0.028, 0.0852, 0.262], ["O", 0.6473, 0.8531, 0.9894], ["Si", 0.1469, 0.551, 0.9404], ["O", 0.5141, 0.3354, 0.2595], ["O", 0.7269, 0.2058, 0.5519], ["Ta", 0.7985, 0.3508, 0.867], ["O", 0.0648, 0.6211, 0.4383], ["O", 0.4759, 0.401, 0.0477], ["O", 0.8528, 0.0459, 0.6285], ["O", 0.3468, 0.0051, 0.8829], ["O", 0.1152, 0.9758, 0.3498], ["Ta", 0.3082, 0.0947, 0.5359], ["Si", 0.3103, 0.6168, 0.2674], ["O", 0.5795, 0.1386, 0.1462], ["O", 0.8653, 0.495, 0.8591], ["Si", 0.8357, 0.185, 0.6508], ["O", 0.9663, 0.8896, 0.5152], ["O", 0.5089, 0.9151, 0.1899], ["Ta", 0.1347, 0.4061, 0.1902], ["Si", 0.6468, 0.3779, 0.2847], ["O", 0.4184, 0.5363, 0.2305], ["Si", 0.2093, 0.4893, 0.6763], ["Si", 0.0977, 0.9197, 0.48], ["Si", 0.8922, 0.6105, 0.9326], ["O", 0.0062, 0.1872, 0.3815], ["O", 0.3841, 0.7513, 0.7841], ["O", 0.7415, 0.5619, 0.6023], ["O", 0.3807, 0.9615, 0.6195], ["Si", 0.618, 0.1209, 0.5084], ["O", 0.3347, 0.4261, 0.6549], ["O", 0.6523, 0.9942, 0.5523], ["Ta", 0.9648, 0.5106, 0.374], ["O", 0.4979, 0.1767, 0.5606], ["O", 0.1117, 0.0364, 0.1144], ["O", 0.2976, 0.6386, 0.4042], ["O", 0.3217, 0.7344, 0.1936], ["Si", 0.1883, 0.6691, 0.4873], ["O", 0.7359, 0.2755, 0.2535], ["O", 0.8072, 0.9391, 0.826], ["O", 0.8265, 0.5914, 0.348], ["O", 0.4564, 0.3085, 0.838], ["O", 0.5766, 0.3801, 0.6366], ["O", 0.9677, 0.2215, 0.6137], ["O", 0.2532, 0.8669, 0.0316], ["O", 0.8346, 0.5916, 0.0582], ["O", 0.2125, 0.6138, 0.6129], ["O", 0.8619, 0.7692, 0.2163], ["O", 0.807, 0.3365, 0.697], ["O", 0.7501, 0.2956, 0.0204], ["O", 0.6744, 0.4911, 0.2062], ["O", 0.5669, 0.9186, 0.7813]]}, "structure_after_r2scan": {"lattice_angstrom": [[11.457, 0.267, 0.32], [0.267, 12.024, -0.215], [0.32, -0.215, 11.464]], "sites_fractional": [["O", 0.3732, 0.0657, 0.3863], ["Si", 0.4187, 0.4217, 0.1748], ["Ta", 0.491, 0.0501, 0.258], ["O", 0.9581, 0.5057, 0.23], ["Si", 0.4704, 0.673, 0.8643], ["O", 0.2313, 0.6517, 0.9817], ["O", 0.8069, 0.1659, 0.7987], ["Si", 0.5024, 0.4208, 0.9049], ["O", 0.1077, 0.4135, 0.609], ["O", 0.6415, 0.4013, 0.8749], ["Ta", 0.063, 0.2975, 0.4974], ["O", 0.3134, 0.1856, 0.6804], ["O", 0.6654, 0.7183, 0.1801], ["O", 0.2893, 0.3705, 0.1893], ["O", 0.164, 0.0143, 0.5646], ["Ta", 0.7406, 0.1786, 0.1258], ["O", 0.1878, 0.15, 0.9524], ["O", 0.3638, 0.0692, 0.1405], ["Ta", 0.721, 0.4161, 0.571], ["O", 0.8945, 0.4083, 0.4897], ["O", 0.0886, 0.4004, 0.3629], ["Si", 0.8325, 0.0552, 0.8824], ["O", 0.2051, 0.4962, 0.8062], ["O", 0.739, 0.9206, 0.1871], ["O", 0.2072, 0.2205, 0.4895], ["O", 0.9066, 0.1397, 0.1459], ["O", 0.1742, 0.5707, 0.2282], ["O", 0.4511, 0.5404, 0.8625], ["O", 0.9571, 0.2877, 0.9217], ["O", 0.8334, 0.7063, 0.861], ["Ta", 0.7123, 0.8085, 0.8296], ["Ta", 0.0316, 0.183, 0.011], ["Ta", 0.4202, 0.9046, 0.7584], ["O", 0.6508, 0.4264, 0.4245], ["O", 0.1798, 0.8054, 0.512], ["O", 0.7413, 0.0763, 0.9931], ["O", 0.7604, 0.8542, 0.4113], ["Ta", 0.801, 0.9111, 0.5611], ["O", 0.6039, 0.6905, 0.8278], ["Si", 0.8233, 0.8719, 0.2847], ["O", 0.6052, 0.0862, 0.3716], ["O", 0.0697, 0.2821, 0.14], ["O", 0.4327, 0.7306, 0.9933], ["O", 0.7585, 0.8013, 0.6599], ["O", 0.8962, 0.9826, 0.3074], ["Ta", 0.4306, 0.3011, 0.6718], ["Si", 0.2987, 0.7484, 0.0483], ["O", 0.0318, 0.6187, 0.8982], ["O", 0.9649, 0.0627, 0.9235], ["Ta", 0.2654, 0.0279, 0.0285], ["Si", 0.6417, 0.8425, 0.1313], ["O", 0.1315, 0.4637, 0.0244], ["Ta", 0.7965, 0.6192, 0.208], ["Ta", 0.0218, 0.0683, 0.2714], ["O", 0.6543, 0.8457, 0.9924], ["Si", 0.1525, 0.5564, 0.9279], ["O", 0.5129, 0.366, 0.2574], ["O", 0.7272, 0.1986, 0.5466], ["Ta", 0.8004, 0.3426, 0.8671], ["O", 0.0569, 0.6287, 0.4584], ["O", 0.469, 0.4073, 0.0409], ["O", 0.8583, 0.0469, 0.6228], ["O", 0.3579, 0.9978, 0.882], ["O", 0.1149, 0.9667, 0.3563], ["Ta", 0.3036, 0.0926, 0.5446], ["Si", 0.2922, 0.6285, 0.2595], ["O", 0.5793, 0.1389, 0.159], ["O", 0.8616, 0.4828, 0.8581], ["Si", 0.8343, 0.1811, 0.6457], ["O", 0.9691, 0.8844, 0.5178], ["O", 0.5221, 0.903, 0.1989], ["Ta", 0.1273, 0.4224, 0.1847], ["Si", 0.6463, 0.3939, 0.2886], ["O", 0.4059, 0.5527, 0.2123], ["Si", 0.2092, 0.4848, 0.6648], ["Si", 0.1015, 0.9172, 0.4889], ["Si", 0.895, 0.6011, 0.9168], ["O", 0.0134, 0.1912, 0.3685], ["O", 0.3921, 0.7508, 0.7766], ["O", 0.723, 0.549, 0.6298], ["O", 0.3846, 0.9646, 0.6172], ["Si", 0.6214, 0.1154, 0.5099], ["O", 0.3327, 0.4166, 0.6242], ["O", 0.6523, 0.9984, 0.5669], ["Ta", 0.9554, 0.5245, 0.3972], ["O", 0.4947, 0.1737, 0.5589], ["O", 0.1163, 0.0509, 0.1271], ["O", 0.2891, 0.6438, 0.3996], ["O", 0.2966, 0.7425, 0.189], ["Si", 0.1829, 0.6719, 0.4968], ["O", 0.7278, 0.2819, 0.2589], ["O", 0.8094, 0.9374, 0.8248], ["O", 0.8163, 0.6044, 0.3786], ["O", 0.4375, 0.3222, 0.834], ["O", 0.5719, 0.367, 0.6402], ["O", 0.9669, 0.2193, 0.6006], ["O", 0.2433, 0.8719, 0.0262], ["O", 0.8532, 0.5965, 0.0519], ["O", 0.2113, 0.6091, 0.6149], ["O", 0.8861, 0.7571, 0.2329], ["O", 0.8008, 0.3246, 0.6953], ["O", 0.7489, 0.2931, 0.0238], ["O", 0.6964, 0.4951, 0.2135], ["O", 0.5732, 0.9092, 0.7781]]}, "run_times": ["r²SCAN and HSE06 on the channel in our DFT code, 2 runs (3 to 12 atoms): 17 to 235 s each on 16 vCPUs (AMD EPYC, Intel Xeon).", "melt, quench and vibrations of the glass with PET-MAD, 6 runs (104 atoms): 1,718 to 2,191 s each on 4 vCPUs (AMD EPYC).", "r²SCAN relaxation of the glass in our DFT code, 6 runs (104 atoms): 182 to 539 s each on 16 vCPUs (AMD EPYC, Intel Xeon).", "levels of the glass in our DFT code, once with HSE06 and twice with dielectric-dependent PBE0, 6 runs (104 atoms): 229 to 577 s each on 16 vCPUs (AMD EPYC, Intel Xeon).", "melt and quench of the film with PET-MAD, 16 runs (155 atoms): 921 to 2,681 s each on 4 vCPUs (AMD EPYC, Intel Xeon).", "relaxation of the sheet on the film with PET-MAD and D3, 16 runs (191 atoms): 321 to 770 s each on 4 vCPUs (AMD EPYC, Intel Xeon).", "r²SCAN+rVV10 relaxation of the stack in our DFT code, 16 runs (191 atoms): 99 to 500 s each on 16 vCPUs (AMD EPYC, Intel Xeon)."]}